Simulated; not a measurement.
{"formula": "C16H13IN2S", "space_group": "P-1", "property": "orbital make-up of the electronic states", "method": {"name": "r²SCAN+rVV10, with Löwdin's projections of the states", "program": "our DFT code", "known_error": "In our tests on 61 crystals, our DFT code and VASP agreed within 0.05 eV on a centre and 1 point on a share nine times in ten, but another choice of orbitals often changes a share by 10 to 60% of itself, and typically moves a centre by 0.1 eV, or by 0.3 for an early metal's d and 0.7 for a metal's p."}, "notes": ["Our DFT code projects the states on free atoms' orbitals, made orthogonal by Löwdin's method, and our own script averages over energy, so counts and shares are approximate.", "A shell's centre is the mean energy of the middle 80% of its filled states, over all its element's atoms, and its marks are the means around their 10% and 90% points. Its count includes its share of the bonds, so a formally empty shell has one too.", "Energies are from the valence-band top, and states are counted down to −12 eV. A shell may have gaps between its marks, so its centre is a mean and needn't be a level. Weight in a distant band can pull a mark far out, and the centre too.", "The shares of the highest filled and the lowest empty state are means over any states that are degenerate with them. Those within 0.3 eV can differ, since a flatter band nearby can outweigh that state.", "The rest of the states lies in shells that aren't named, such as most elements' outer s, or in no orbital, as between the atoms.", "These states are calculated without spin–orbit coupling, which would split I 5p.", "The remaining notes are on the crystal's structure and ground state.", "In a crystal of molecules, the gap in r²SCAN+rVV10 was typically 35 to 45% narrower than by G₀W₀ in our tests.", "With spin–orbit coupling a gap in r²SCAN+rVV10 is usually too narrow, so it needn't be nearer the real one than the gap without."], "caution": "Some of these results are doubtful; see the notes after them.", "structure": {"cell": {"a": 7.41, "b": 9.622, "c": 11.459, "alpha": 91.19, "beta": 106.23, "gamma": 110.37}, "sites": [["C", "2i", 0.0237, 0.3169, 0.0078], ["C", "2i", 0.0247, 0.1931, 0.1886], ["C", "2i", 0.1005, 0.3188, 0.1338], ["C", "2i", 0.1281, 0.9353, 0.8829], ["C", "2i", 0.1266, 0.81, 0.0647], ["C", "2i", 0.1535, 0.0831, 0.3754], ["C", "2i", 0.1727, 0.3173, 0.4], ["C", "2i", 0.2035, 0.9371, 0.0107], ["C", "2i", 0.2497, 0.1392, 0.4953], ["C", "2i", 0.3509, 0.3868, 0.6216], ["C", "2i", 0.3493, 0.6333, 0.8557], ["C", "2i", 0.3851, 0.7329, 0.77], ["C", "2i", 0.36, 0.0788, 0.0692], ["C", "2i", 0.3995, 0.1802, 0.9844], ["C", "2i", 0.4565, 0.6755, 0.9793], ["C", "2i", 0.4704, 0.1239, 0.1933], ["H", "2i", 0.0834, 0.4156, 0.966], ["H", "2i", 0.1221, 0.9753, 0.3283], ["H", "2i", 0.1551, 0.4234, 0.3838], ["H", "2i", 0.1836, 0.8096, 0.1628], ["H", "2i", 0.2211, 0.4173, 0.1898], ["H", "2i", 0.2331, 0.5224, 0.8246], ["H", "2i", 0.2485, 0.3561, 0.6771], ["H", "2i", 0.298, 0.6988, 0.6738], ["H", "2i", 0.3155, 0.0894, 0.5705], ["H", "2i", 0.3703, 0.4995, 0.5992], ["H", "2i", 0.4283, 0.5987, 0.0458], ["H", "2i", 0.4965, 0.3788, 0.6678], ["H", "2i", 0.4442, 0.0471, 0.2602], ["N", "2i", 0.1074, 0.1964, 0.3169], ["N", "2i", 0.2611, 0.2846, 0.508], ["S", "2i", 0.2494, 0.1034, 0.8345], ["I", "2i", 0.194, 0.7102, 0.4012]], "relaxed_in": "r²SCAN+rVV10", "starting_structure": "a measured one from the Crystallography Open Database"}, "values": {"filled_shells": {"C 2p": {"electrons_per_atom": 2.8, "centre_eV": -5.36, "lower_mark_eV": -9.8, "upper_mark_eV": -1.4}, "H 1s": {"electrons_per_atom": 0.7, "centre_eV": -6.48, "lower_mark_eV": -10.4, "upper_mark_eV": -3.7}, "N 2p": {"electrons_per_atom": 2.9, "centre_eV": -6.92, "lower_mark_eV": -11.3, "upper_mark_eV": -2.8}, "S 3p": {"electrons_per_atom": 3.8, "centre_eV": -3.74, "lower_mark_eV": -7.5, "upper_mark_eV": -0.5}, "I 5p": {"electrons_per_atom": 5.7, "centre_eV": -0.19, "lower_mark_eV": -0.4, "upper_mark_eV": 0.0}}, "shares_within_0.3_eV_of_the_valence_band_top_percent": {"I 5p": 90, "C 2p": 6, "S 3p": 1, "H 1s": 1, "the rest": 2}, "shares_within_0.3_eV_of_the_conduction_band_bottom_percent": {"C 2p": 88, "N 2p": 5, "H 1s": 1, "the rest": 6}, "shares_of_the_highest_filled_state_percent": {"I 5p": 95, "C 2p": 4, "S 3p": 1, "the rest": 1}, "shares_of_the_lowest_empty_state_percent": {"C 2p": 89, "N 2p": 5, "the rest": 6}}, "ground_state": {"method": "r²SCAN+rVV10", "program": "our DFT code", "energy_above_hull_meV_per_atom": 195, "magnetic_order": "none"}, "notes_on_the_results": {"notes": ["What a shell has below the lowest energy that is counted, as in the 2s bands of N, O and F, is left out, so its count can be short. That limit may run through a band here, so the marks and centres of H 1s and N 2p may depend on it."]}, "run_times": {"this_property": ["Our DFT code, r²SCAN+rVV10 single point with density of states (66 atoms, 36 k-points, 315-point k-mesh for the density of states): 3.6 min on 16 vCPUs (AMD EPYC)."]}}